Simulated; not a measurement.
{"formula": "SbSeI", "space_group": "Pnma", "property": "electric field gradients and quadrupole couplings", "method": {"name": "r²SCAN+rVV10", "program": "dft", "known_error": "In our tests on 74 crystals, 83 quadrupole couplings of various elements lay typically 10% from the measured ones, and within 25% four times in five, though small ones can be far off."}, "notes": ["The gradients are for atoms at rest. Vzz is the tensor's principal value of largest size. A coupling is the size of eQVzz/h, for the isotope's tabulated quadrupole moment Q (Stone, IAEA, INDC(NDS)-0833, 2021).", "Spin–orbit coupling is left out, which can move the gradients at and beside Sb and I. In our tests it moved some heavy elements' by next to nothing, and Bi's in Bi₂Se₃ by over half.", "The remaining notes are on the crystal's structure and ground state.", "The gap in r²SCAN+rVV10 is typically 20 to 30% too narrow, by our tests.", "With spin–orbit coupling a gap in r²SCAN+rVV10 is usually too narrow, so it needn't be nearer the real one than the gap without."], "values": {"sites": {"Sb": {"Vzz_1e21_V_per_m2": -18.1, "asymmetry": 0.09, "isotope": "121Sb", "quadrupole_coupling_size_MHz": 237, "highest_NQR_line_MHz": 71.1}, "Se": {"Vzz_1e21_V_per_m2": 14.0, "asymmetry": 0.78}, "I": {"Vzz_1e21_V_per_m2": -30.7, "asymmetry": 0.57, "Vzz_axis": "at 87° to its shortest bond (to Sb)", "isotope": "127I", "quadrupole_coupling_size_MHz": 511, "highest_NQR_line_MHz": 145}}}, "structure": {"cell": {"a": 8.833, "b": 4.14, "c": 10.506}, "sites": [["Sb", "4c", 0.1151, 0.25, 0.1293], ["Se", "4c", 0.3355, 0.25, 0.4539], ["I", "4c", 0.0158, 0.25, 0.6744]], "relaxed_in": "r²SCAN+rVV10", "starting_structure": "a measured one from the Crystallography Open Database"}, "ground_state": {"method": "r²SCAN+rVV10", "program": "dft", "energy_above_hull_meV_per_atom": 0, "magnetic_order": "none"}, "notes_on_the_results": {"notes": ["By Löwdin's projections, I's p orbital along the axis of Vzz holds 1.91 electrons, and the two across it 1.68 each on average. These counts move charge from anions to cations, so they compare only between sites with like neighbours, and to about 0.03 electron. In our tests such counts followed large changes of a gradient, but not always those of about 10%."]}, "run_times": {"this_property": ["r²SCAN+rVV10 single point with electric field gradients (12 atoms, 108 k-points): 29 s on 4 vCPUs (AMD EPYC).", "r²SCAN+rVV10 single point (12 atoms, 108 k-points): 39 s on 4 vCPUs (AMD EPYC).", "Together these used 4.5 vCPU-minutes."]}}